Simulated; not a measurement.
{"material": "amorphous Si₅₈C₄₂ at 2.126 g/cm³", "family": "covalent amorphous films", "design": {"base": "Si", "second": "C", "second_percent": 42, "third": null, "third_percent": 0, "fourth": null, "fourth_percent": 0, "packing": 84}, "method": "VASP, version 6.6.1. Learned potentials (NEP89, and with Si also a NEP fitted to PBEsol) cool six melts of 100 to 155 atoms at the design's density, with springs that keep H₂, N₂ and O₂ from forming, and with Si also keep O from bonding to C or H. Each melt is cooled at four rates, and PET-MAD anneals the lowest in energy of those with no crystallites or stacked layers, so a design can end amorphous only because it was cooled faster. r²SCAN+rVV10 (PAW, one k-point) relaxes each glass's atoms at 0 K, and gives its stresses under strains of 1.5%, in which the potential proposes how the ions follow. Directions in which it slides are pinned, which can raise a modulus and lower κ, and a cell over 1.6 times as stiff as the median is left out. On four cells, r²SCAN gives the spectrum of independent electrons, whose empty bands are raised by HSE06's shift, and a finite field gives ε∞ and the Born charges, for κ. Where those miss their sum rule by over 0.015 e an atom the field is run again, and one that stays over 0.1 is left out. The index is from that ε∞, with the spectrum's dispersion. A cell has no ε∞ where its r²SCAN gap at the field's one k-point is under 0.25 eV, or where ε∞ differs by over 1.4 times between axes, is over 20, or lies far above its own spectrum's sum. Each cell's numbers of atoms are rounded so that it has an even number of electrons. The random starts are fixed, so a design always gives the same cells, and designs a point or two apart often share some.", "check_against_measurements": {"summary": "Against measurements on deposited films, at their measured densities, this method's mean error, and its root-mean-square error in a change, were: Young's modulus 15% high and 31% (9 cases, and 4 with no value); index 31% high and 76% (10 cases, and 7 with no value); dielectric constant κ 4% low and 23% (13 cases, and 1 with no value). Over amorphous materials of all sorts, they were 1% high and 2% for 50 bond lengths, and 1% high and 13% for 53 coordination numbers. The index did no better than predicting no change. No formation energy or thermal conductivity was compared.", "properties": {"Young's modulus": {"bar": "missed, with an error in a change of 31%, against a bar of 22% and 143% for predicting no change", "least_change_taken_as_resolved": "37%"}, "dielectric constant κ": {"bar": "missed, with an error in a change of 23%, against a bar of 15% and 40% for predicting no change", "least_change_taken_as_resolved": "27%"}, "mean bond length": {"bar": "missed, with an error in a change of 2.7% among films, against a bar of 2% and 22% for predicting no change", "least_change_taken_as_resolved": "4%"}, "mean coordination number": {"bar": "missed, with an error in a change of 13% (15% among films), against a bar of 10% and 69% for predicting no change", "least_change_taken_as_resolved": "17%"}}, "failed": {"refractive index": "an error in a change of 76%, against a bar of 3.5% and 18% for predicting no change"}}, "no_result": "Too few cells gave a relaxed glass. At this density 6 of the 6 melts ended with a large hole, or with no network that runs through the cell in all three directions, and are left out.", "run_times": ["melt and quenches on learned NEPs in LAMMPS, and an anneal on PET-MAD-S 1.6, 6 runs (100 atoms): 3,795 to 3,944 s each on 4 vCPUs (AMD EPYC)."]}